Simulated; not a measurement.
{"formula": "Cs2IrF6", "space_group": "P-3m1", "property": "phonon spectrum", "method": {"name": "harmonic phonons by finite displacements in r²SCAN", "program": "The DFT code for the forces and phonopy 4.13 for the interpolation, with our own scripts for the force constants and sums", "known_error": "In our tests of r²SCAN on magnetic insulators, mostly with a U, the highest optical frequency at Γ, without any longitudinal shift, was typically 1% from the measured one and at worst 35% (17 crystals), and the entropy, which lacks the spins' part, up to 22% too low (4)."}, "notes": ["The force constants are from frozen waves at 4 distinct wavevectors, on a superlattice that is at least 9 Å across.", "The LO–TO splitting is from Born charges and ε∞ found by perturbation theory with PBEsol+U, on the crystal as relaxed in PBEsol+U, with a U of 2.5 eV on Ir, so the longitudinal modes and the highest frequency are less sure than the rest.", "On a superlattice under 10 Å across the displacements may be off by 5% or more, since it has few of the long waves on which they rest.", "The sums over the modes are given whether or not the crystal survives to each temperature, and leave out anharmonicity, thermal expansion and the spins' part.", "An instability between the calculated wavevectors could be missed, as could a weak one to a uniform strain.", "The Debye temperature is that of a Debye spectrum with the same mean frequency, and can lie far from the usual one, which rests on the sound waves.", "The dispersion's lines are in the reciprocal axes of the conventional cell, and run from Γ up to the wave that doubles the primitive cell. A point with * is interpolated, which is least sure for the lowest branches, and can make a real mode imaginary. At ζ = 0 the longitudinal modes have their shift for that direction. On a superlattice under 10 Å across, a low mode with * can be off by half or more, as one was in our test of HfVGe.", "The values leave out spin–orbit coupling.", "The remaining notes are on the crystal's structure and ground state.", "With spin–orbit coupling a gap in r²SCAN is usually too narrow, so it needn't be nearer the real one than the gap without.", "The magnetic orders were compared without spin–orbit coupling, which is strong on Ir, and can change which is lowest.", "r²SCAN can choose the wrong magnetic order, or give one to a crystal that really has none."], "caution": "The crystal's structure or ground state is in some doubt; see the notes after the results.", "structure": {"cell": {"a": 6.237, "c": 4.991}, "sites": [["Cs", "2d", "1/3", "2/3", 0.2925], ["Ir", "1a", 0, 0, 0], ["F", "6i", 0.1504, 0.8496, 0.7835]], "relaxed_in": "r²SCAN", "starting_structure": "a measured one from the Crystallography Open Database"}, "values": {"has_imaginary_modes": false, "highest_frequency_cm-1": 592, "optical_frequencies_at_gamma_cm-1": [58, 60, 60, 63, 81, 81, 86, 86, 104, 199, 199, 203, 210, 210, 223, 265, 268, 268, 326, 326, 541, 545, 545, 592], "frequencies_at_zone_boundary_cm-1": {"A": [38, 38, 53, 53, 59, 68, 73, 80, 80, 83, 83, 109, 189, 200, 200, 203, 203, 239, 263, 271, 271, 365, 365, 539, 539, 576, 592], "M": [38, 40, 46, 51, 54, 67, 75, 81, 82, 87, 94, 111, 196, 203, 210, 210, 212, 219, 268, 269, 276, 310, 373, 530, 545, 586, 590], "L": [41, 46, 50, 53, 64, 68, 70, 75, 80, 81, 92, 117, 179, 198, 200, 203, 214, 235, 266, 272, 283, 353, 399, 539, 546, 552, 590]}, "dispersion_cm-1": {"(ζ, 0, 0)": {"ζ = 0": [0, 0, 0, 58, 60, 60, 63, 81, 86, 86, 104, 110, 199, 199, 203, 210, 210, 223, 265, 268, 276, 326, 326, 541, 545, 587, 592], "ζ = 1/4*": [22, 24, 43, 56, 57, 58, 65, 79, 87, 88, 102, 108, 198, 203, 204, 210, 212, 221, 267, 269, 276, 318, 349, 536, 545, 587, 592], "ζ = 1/2": [38, 40, 46, 51, 54, 67, 75, 81, 82, 87, 94, 111, 196, 203, 210, 210, 212, 219, 268, 269, 276, 310, 373, 530, 545, 586, 590]}, "(ζ, ζ, 0)": {"ζ = 0": [0, 0, 0, 58, 60, 60, 63, 81, 86, 86, 104, 110, 199, 199, 203, 210, 210, 223, 265, 268, 276, 326, 326, 541, 545, 587, 592], "ζ = 1/3*": [36, 46, 46, 55, 57, 57, 78, 78, 87, 88, 88, 112, 203, 204, 204, 211, 211, 218, 269, 272, 272, 342, 342, 529, 567, 567, 590], "ζ = 1/2": [38, 40, 46, 51, 54, 67, 75, 81, 82, 87, 94, 111, 196, 203, 210, 210, 212, 219, 268, 269, 276, 310, 373, 530, 545, 586, 590]}, "(0, 0, ζ)": {"ζ = 0": [0, 0, 0, 58, 60, 60, 81, 81, 86, 86, 90, 104, 199, 199, 203, 210, 210, 231, 265, 268, 268, 326, 326, 545, 545, 580, 592], "ζ = 1/4*": [23, 23, 38, 58, 58, 61, 80, 80, 85, 85, 85, 106, 195, 198, 198, 207, 207, 236, 264, 270, 270, 345, 345, 542, 542, 578, 592], "ζ = 1/2": [38, 38, 53, 53, 59, 68, 73, 80, 80, 83, 83, 109, 189, 200, 200, 203, 203, 239, 263, 271, 271, 365, 365, 539, 539, 576, 592]}}, "density_of_states": {"bin_width_cm-1": 40, "percent_of_modes": [5, 25, 14, 0, 7, 15, 11, 1, 4, 3, 0, 0, 0, 8, 6]}, "mean_frequency_cm-1": 216, "mean_frequency_by_element_cm-1": {"Cs": 63, "Ir": 180, "F": 273}, "debye_temperature_of_the_mean_frequency_K": 414, "widest_gap_cm-1": 130, "branch_groups": [{"branches": 12, "range_cm-1": [0, 117], "kinetic_energy_percent": {"Cs": 50, "F": 34, "Ir": 17}}, {"branches": 6, "range_cm-1": [179, 239], "kinetic_energy_percent": {"F": 97}}, {"branches": 3, "range_cm-1": [263, 283], "kinetic_energy_percent": {"F": 91}}, {"branches": 2, "range_cm-1": [310, 399], "kinetic_energy_percent": {"F": 99}}, {"branches": 4, "range_cm-1": [529, 592], "kinetic_energy_percent": {"F": 85, "Ir": 15}}], "zero_point_energy_meV_per_atom": 40.1, "vibrational_free_energy_meV_per_atom": {"50 K": 39, "100 K": 34, "200 K": 13, "298 K": -18, "600 K": -153, "1000 K": -390}, "vibrational_entropy_J_per_K_mol_atoms": {"50 K": 6.2, "100 K": 14.0, "200 K": 25.9, "298 K": 34.2, "600 K": 50.5, "1000 K": 62.9}, "isochoric_heat_capacity_J_per_K_mol_atoms": {"50 K": 8.7, "100 K": 14.2, "200 K": 19.7, "298 K": 22.0, "600 K": 24.1, "1000 K": 24.6}, "isochoric_specific_heat_at_298_K_J_per_g_K": 0.346, "mean_on_site_force_constant_N_per_m": {"Cs": 35, "Ir": 798, "F": 113}, "rms_displacement_along_one_axis_at_298_K_Å": {"Cs": 0.143, "Ir": 0.118, "F": 0.16}, "rms_displacement_along_one_axis_at_0_K_Å": {"Cs": 0.048, "Ir": 0.036, "F": 0.072}, "rms_displacement_by_axis_at_298_K_Å": {"Cs": {"c": 0.154, "perpendicular to c": 0.137}, "Ir": {"c": 0.126, "perpendicular to c": 0.113}, "F": {"c": 0.168, "perpendicular to c": 0.155}}}, "ground_state": {"method": "r²SCAN", "program": "dft", "energy_above_hull_meV_per_atom": 0, "magnetic_order": "antiferromagnetic", "kind_of_order_is_decided_in_this_method": false}, "notes_on_the_results": {"notes": ["The optical frequencies at Γ are without the shift of the longitudinal modes, which takes none above the highest.", "The zone's boundary is listed only where a wave doubles the cell. The softest mode there has 40% of its kinetic energy on Ir, 36% on Cs and 24% on F, and moves the atoms mostly perpendicular to c.", "The forces are those of its calculated antiferromagnetic order at 0 K.", "The remaining notes are on the crystal's structure and ground state.", "The magnetic order is undecided, since the lowest states are too close to rank with confidence.", "The gap depends on the order: in r²SCAN and on the same k-points, another state, with a net moment of 1.0 μB per formula unit, has a gap that is 0.06 eV narrower.", "Without a U, the gap in r²SCAN of a compound with moments on an open d shell can be several times too narrow.", "Spin–orbit coupling takes the ground state's largest spin moment from 0.52 to 0.29 μB."]}, "run_times": {"this_property": ["r²SCAN single point, 31 runs (spin-polarised): from 16 s (18 atoms, 240 k-points) to 4.2 min (36 atoms, 120 k-points) on 16 vCPUs, summing to 80 min.", "PBEsol+U single point, 5 runs (18 atoms, spin-polarised): from 10 s (36 k-points) to 27 s (144 k-points) on 4 vCPUs (AMD EPYC), summing to 68 s.", "PBEsol+U search for the lowest filling of the orbitals, 2 runs (18 atoms, 9 k-points, spin-polarised, light settings): 4 to 29 s each on 4 vCPUs (AMD EPYC).", "PBEsol+U relaxation (18 atoms, 36 k-points, spin-polarised, 5 steps): 11 s on 16 vCPUs (AMD EPYC).", "PBEsol+U single point with band energies, 2 runs (18 atoms, 144 k-points, spin-polarised): 13 s (bands at 46 k-points) and 13 s (bands at 41 k-points) on 16 vCPUs (AMD EPYC).", "PBEsol+U DFPT permittivity and Born charges with their ground state (18 atoms, 75 k-points, further k-points of its own for the field's response, spin-polarised): 35 s on 16 vCPUs (AMD EPYC).", "phonopy, phonon spectrum and thermal properties from given force constants (9 atoms): 2 s on 4 vCPUs (AMD EPYC).", "phonopy, phonon density of states from given force constants (9 atoms): 2 s on 4 vCPUs (AMD EPYC).", "phonopy, phonon dispersion from given force constants (9 atoms): 2 s on 4 vCPUs (AMD EPYC).", "Together these used 22 vCPU-hours."]}}